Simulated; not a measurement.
{"formula": "La8PtGe5", "space_group": "I-4", "property": "relaxed structure and formation energy", "method": {"name": "r²SCAN", "program": "dft", "known_error": "On alloys and other crystals with few anions or none in our tests, it missed measured formation enthalpies by 0.05 eV per atom and volumes by 1.5% on average. Its competing phases and elements may have used any of our builds. Put on one zero, their energies agreed within 0.13 meV per atom in nine of ten, but about one magnetic run in fifty ended in another state."}, "notes": ["A learned potential took the relaxation's first steps, and DFT finished it. No distortion of lower symmetry was looked for, except any that an order of spins or orbitals brings, so the crystal may be unstable against one.", "The values with spin–orbit coupling rest on a further run, with no atom moved. All the others leave it out.", "The hull is built from a list of measured and predicted phases of these elements, in the same method. Most of those were relaxed by a learned potential and then loosely by DFT, which in a few left the potential's cell as it was.", "In our tests the cohesive energies of 22 transition metals missed by 0.4 eV per atom on average, and a compound carries its elements' errors in proportion.", "A label such as La1 counts that element's sites, in the structure's order.", "The formation energy is relative to double hcp La, fcc Pt and diamond Ge.", "Our list of phases has no other structure of this formula, so none was compared."], "caution": "Some of these results are doubtful; see the notes after them.", "structure": {"cell": {"a": 9.261, "c": 9.547}, "sites": [["La", "8g", 0.0655, 0.3058, 0.9417], ["La", "8g", 0.0674, 0.1842, 0.3161], ["Pt", "2a", 0, 0, 0], ["Ge", "2c", 0, 0.5, 0.25], ["Ge", "8g", 0.1211, 0.252, 0.6252]], "relaxed_in": "r²SCAN", "before_relaxation": {"source": "a calculated one from the Alexandria database", "space_group": "I-4", "cell": {"a": 9.272, "c": 9.465}, "sites": [["La", "8g", 0.0665, 0.3089, 0.9438], ["La", "8g", 0.0689, 0.1827, 0.3134], ["Pt", "2a", 0, 0, 0], ["Ge", "2c", 0, 0.5, 0.25], ["Ge", "8g", 0.1209, 0.2513, 0.6256]]}}, "values": {"formation_energy_eV_per_atom": -0.97, "energy_above_hull_meV_per_atom": 29, "cohesive_energy_eV_per_atom": 5.01, "band_gap_eV": 0.0, "states_at_fermi_level_per_eV_per_atom": 0.28, "unenhanced_sommerfeld_coefficient_mJ_per_K2_per_mol_of_atoms": 0.66, "density_g_per_cm3": 6.77, "volume_Å3_per_atom": 29.25, "magnetic_order": "none", "formation_energy_with_spin_orbit_eV_per_atom": -0.967, "band_gap_with_spin_orbit_eV": 0.0, "states_at_fermi_level_with_spin_orbit_per_eV_per_atom": 0.28, "dimensions_of_bonding": 3, "is_polar": false, "nearest_neighbours_Å": {"La–Pt": 2.95, "La–Ge": 3.05}, "neighbours": {"La1": "1 Pt at 2.95 Å, 5 Ge at 3.05 to 3.50 Å and 5 La at 3.61 to 4.07 Å", "La2": "5 Ge at 3.06 to 3.46 Å, 1 Pt at 3.52 Å and 5 La at 3.61 to 4.07 Å", "Pt": "8 La (4 at 2.95 and 4 at 3.52 Å)", "Ge1": "8 La (4 at 3.06 and 4 at 3.50 Å)", "Ge2": "8 La at 3.05 to 3.46 Å"}, "lowest_mixture_of_other_formulas": [{"formula": "La4Ge3", "space_group": "I-43d", "share_of_atoms": 0.833, "formation_energy_eV_per_atom": -0.974, "structure_is_by_analogy": true}, {"formula": "La4Pt3", "space_group": "R-3c", "share_of_atoms": 0.167, "formation_energy_eV_per_atom": -1.126, "structure_is_from": "Alexandria"}], "energy_above_that_mixture_meV_per_atom": 29}, "notes_on_the_results": {"notes": ["The states at the Fermi level are averaged over about 0.1 eV. Its bands overlap so little that this average may be what gives it most of them, so they and the Sommerfeld coefficient are only rough.", "The relaxed crystal is itself among the listed phases, one from Alexandria.", "No lower state came from starting with parallel spins.", "It has no gap, as the valence and conduction bands overlap, by at least 0.15 eV.", "With spin–orbit coupling it has no gap, as the valence and conduction bands overlap by at least 0.19 eV. Without it there is none, as they overlap by at least 0.15 eV. The two overlaps come from different k-points, so a change in them needn't all be the coupling's."]}, "run_times": {"relaxation_and_ground_state": ["The learned potential PET-MAD, first guess at the structure, which DFT may not use (14 atoms): 12 s on 4 vCPUs (AMD EPYC).", "r²SCAN single point, 5 runs (14 atoms): from 14 s (96 k-points, light settings) to 63 s (3×3×3 k-mesh, spin-polarised) on 4 vCPUs, summing to 3.1 min.", "r²SCAN relaxation (14 atoms, 96 k-points, 6 steps): 43 s on 4 vCPUs (AMD EPYC 9R45).", "r²SCAN single point with band energies, 3 runs (14 atoms, 108 k-points): from 31 s (bands at 10 k-points) to 82 s (bands at 89 k-points) on 4 vCPUs, summing to 2.6 min.", "r²SCAN single point with density of states (14 atoms, 4×4×4 k-mesh, 8×8×8 k-mesh for the density of states): 43 s on 4 vCPUs (Intel Xeon 6975P-C).", "r²SCAN+SOC single point with density of states (14 atoms, 4×4×4 k-mesh, 8×8×8 k-mesh for the density of states): 74 s on 16 vCPUs (Intel Xeon 6975P-C).", "r²SCAN+SOC single point with band energies (14 atoms, 4×4×4 k-mesh, bands at 12 k-points): 4 s on one H100 GPU.", "Together these used 49 vCPU-minutes and 4 s of an H100."]}}